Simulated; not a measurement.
{"formula": "K2IrTa3O12", "space_group": "R-3m", "property": "electric field gradients and quadrupole couplings", "method": {"name": "r²SCAN", "program": "dft", "known_error": "These runs use the DFT code's usual PAW data, as the ground state did."}, "notes": ["The gradients are for atoms at rest. Vzz is the tensor's principal value of largest size. A coupling is the size of eQVzz/h, for the isotope's tabulated quadrupole moment Q (Stone, IAEA, INDC(NDS)-0833, 2021). A site's number counts its element's sites in the structure's order.", "Spin–orbit coupling is left out, which can move the gradients at and beside Ir and Ta. In our tests it moved some heavy elements' by next to nothing, and Bi's in Bi₂Se₃ by over half.", "The gradients are those of the magnetic state, whose order, uneven filling of the orbitals or slight distortion can give a site a gradient or an asymmetry that the structure's symmetry forbids. Where it makes a site's atoms differ, the largest is given. An NQR line leaves out the hyperfine field of that order, which would split it.", "The gradient at Ir depends on how its open d shell is filled, which spin–orbit coupling, left out here, can change. In our tests on four salts of Fe with nearly degenerate d orbitals, the splittings were mostly 1.6 to 3 times too large.", "The remaining notes are on the crystal's structure and ground state.", "Without a U, r²SCAN can turn an insulating oxide or halide with moments into a metal.", "The magnetic orders were compared without spin–orbit coupling, which is strong on Ir, and can change which is lowest.", "r²SCAN can give a metal moments that are too large, or that the real one lacks, and can choose the wrong order."], "caution": "Some of these results are doubtful; see the notes after them.", "values": {"sites": {"K": {"Vzz_1e21_V_per_m2": 0.56, "asymmetry": 0.0, "isotope": "39K", "quadrupole_coupling_size_MHz": 0.82, "highest_NQR_line_MHz": 0.41}, "Ir": {"Vzz_1e21_V_per_m2": -15.7, "asymmetry": 0.0, "Vzz_axis": "along c", "isotope": "191Ir", "quadrupole_coupling_size_MHz": 309, "highest_NQR_line_MHz": 154}, "Ta": {"Vzz_1e21_V_per_m2": 20.2, "asymmetry": 0.06, "isotope": "181Ta", "quadrupole_coupling_size_MHz": 1550, "highest_NQR_line_MHz": 332}, "O1": {"Vzz_1e21_V_per_m2": 6.75, "asymmetry": 0.39, "isotope": "17O", "quadrupole_coupling_size_MHz": 4.18, "highest_NQR_line_MHz": 1.22}, "O2": {"Vzz_1e21_V_per_m2": 2.17, "asymmetry": 0.95, "isotope": "17O", "quadrupole_coupling_size_MHz": 1.35, "highest_NQR_line_MHz": 0.359}}}, "structure": {"cell": {"a": 7.358, "c": 17.854}, "sites": [["K", "6c", 0, 0, 0.3922], ["Ir", "3a", 0, 0, 0], ["Ta", "9d", 0.5, 0, 0.5], ["O", "18h", 0.1213, 0.8787, 0.94], ["O", "18h", 0.1266, 0.8734, 0.1887]], "relaxed_in": "r²SCAN", "starting_structure": "a calculated one from the Alexandria database"}, "ground_state": {"method": "r²SCAN", "program": "dft", "energy_above_hull_meV_per_atom": 85, "magnetic_order": "ferromagnetic", "kind_of_order_is_decided_in_this_method": false}, "notes_on_the_results": {"notes": ["By Löwdin's projections in the DFT code, Ir's d orbitals hold 6.42 electrons, and dxy + dx²−y² − (dxz + dyz)/2 − dz² is −0.13, with z along the axis of Vzz. These counts move charge from anions to cations, so they compare only between sites with like neighbours, and to about 0.03 electron. A positive imbalance makes Vzz more positive, but uneven p orbitals, which aren't counted, often outweigh it.", "The gradient at Ir is less sure than the known error says.", "At K, Ta, O1 and O2, a coarser mesh of k-points may change the gradient by up to a quarter, or by 0.04 × 10²¹ V/m² where it is small.", "Where the asymmetry is near 1, Vzz's sign and axis say little.", "The remaining notes are on the crystal's structure and ground state.", "The magnetic order is undecided, since the lowest states are too close to rank with confidence.", "The Ir ions lie on a symmetry axis and, by a rough count from the net moment, may have their d level partly filled. Uniform strains that split it led to no clearly lower state, but no run started from a Jahn–Teller distortion that alternates from ion to ion. So r²SCAN could have missed a gap that needs such a distortion, or an order of the orbitals or charges.", "The ground state's Fermi level lies about 0.2 eV below a gap of about 0.4 eV, with 1 hole between them for every 18 atoms.", "Spin–orbit coupling takes the ground state's density of states at the Fermi level from 0.29 to 0.15 per eV per atom."]}, "run_times": {"this_property": ["r²SCAN single point with electric field gradients (18 atoms, 9×9×9 k-mesh, spin-polarised): 39 s on 16 vCPUs (Intel Xeon).", "r²SCAN single point with electric field gradients on a coarser k-mesh as a check (18 atoms, 7×7×7 k-mesh, spin-polarised): 66 s on 4 vCPUs (Intel Xeon).", "r²SCAN single point (18 atoms, 8×8×8 k-mesh, spin-polarised): 35 s on 16 vCPUs (AMD EPYC).", "Together these used 24 vCPU-minutes."]}}